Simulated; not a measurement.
{"formula": "Cu13Ga2", "space_group": "P-1", "property": "orbital make-up of the electronic states", "method": {"name": "r²SCAN, with Löwdin's projections of the states", "program": "our DFT code", "known_error": "In our tests on 61 crystals, our DFT code and VASP agreed within 0.05 eV on a centre and 1 point on a share nine times in ten, but another choice of orbitals often changes a share by 10 to 60% of itself, and typically moves a centre by 0.1 eV, or by 0.3 for an early metal's d and 0.7 for a metal's p."}, "notes": ["Our DFT code projects the states on free atoms' orbitals, made orthogonal by Löwdin's method, and our own script averages over energy, so counts and shares are approximate.", "A shell's centre is the mean energy of the middle 80% of its filled states, over all its element's atoms, and its marks are the means around their 10% and 90% points. Its count includes its share of the bonds, so a formally empty shell has one too.", "Energies are from the Fermi level, and states are counted down to −12 eV, or −17 for Ga 4s and Ga 4p. A shell may have gaps between its marks, so its centre is a mean and needn't be a level. Weight in a distant band can pull a mark far out, and the centre too.", "Densities of states are of both spins, and are converged to about 5%, except beside narrow peaks and in dips. Those at the Fermi level are averaged over about 0.1 eV, so beside a steep edge they take in its tail."], "caution": "Some of these results are doubtful; see the notes after them.", "structure": {"cell": {"a": 4.426, "b": 6.281, "c": 6.784, "alpha": 108.59, "beta": 96.23, "gamma": 89.6}, "sites": [["Cu", "1a", 0, 0, 0], ["Cu", "2i", 0.1366, 0.2668, 0.801], ["Cu", "2i", 0.2013, 0.4033, 0.195], ["Cu", "2i", 0.2701, 0.5327, 0.6028], ["Cu", "2i", 0.3342, 0.6661, 0.0011], ["Cu", "2i", 0.3943, 0.7987, 0.4], ["Cu", "2i", 0.4664, 0.9338, 0.8039], ["Ga", "2i", 0.073, 0.1417, 0.3947]], "relaxed_in": "r²SCAN", "starting_structure": "a calculated one from the Alexandria database"}, "values": {"filled_shells": {"Cu 3d": {"electrons_per_atom": 9.8, "centre_eV": -3.19, "lower_mark_eV": -4.7, "upper_mark_eV": -2.0}, "Ga 4s": {"electrons_per_atom": 1.3, "centre_eV": -7.3, "lower_mark_eV": -10.3, "upper_mark_eV": -1.3}, "Ga 4p": {"electrons_per_atom": 2.9, "centre_eV": -4.25, "lower_mark_eV": -7.8, "upper_mark_eV": -0.7}}, "states_at_the_fermi_level_per_eV_per_atom": 0.29, "mean_states_per_eV_per_atom_in_ranges_from_the_fermi_level": {"−1.5 to 0 eV": 0.35, "−0.3 to 0 eV": 0.29, "0 to 0.3 eV": 0.28, "0 to 1.5 eV": 0.25}, "shares_at_the_fermi_level_percent": {"Cu 3d": 31, "Ga 4p": 21, "Ga 4s": 4, "the rest": 44}, "states_at_the_fermi_level_per_eV_per_atom_of_its_element": {"Cu 3d": 0.1, "Ga 4s": 0.084, "Ga 4p": 0.45}}, "ground_state": {"method": "r²SCAN", "program": "our DFT code", "energy_above_hull_meV_per_atom": 13, "magnetic_order": "none"}, "notes_on_the_results": {"notes": ["Within 1.5 eV of the Fermi level the density of states, per eV and atom and averaged over about 0.1 eV, is highest (0.51) at the lower end of that range. Within 1.5 eV of the Fermi level it is lowest (0.21) at the upper end of that range.", "The rest of the states lies in shells that aren't named, such as most elements' outer s, or in no orbital, as between the atoms. At the Fermi level it is so large that the named shells are a poor description. Most metals' empty p shells aren't projected on, so their neighbours' counts and shares take in part of that weight."]}, "run_times": {"this_property": ["Our DFT code, r²SCAN single point with density of states (15 atoms, 288 k-points, 1,815-point k-mesh for the density of states): 2.5 min on 16 vCPUs (AMD EPYC)."]}}